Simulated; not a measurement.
{"formula": "PdO2", "space_group": "P-3m1", "property": "electronic permittivity and Born charges", "method": {"name": "HSE06 perturbation theory, with the ions held, on the structure from r²SCAN+rVV10", "program": "dft", "known_error": "In our tests of HSE06 on 19 crystals without moments, the electronic permittivity was typically 2% from the measured one, and at worst 35% too low."}, "notes": ["The indices and the reflectance, at normal incidence, hold well below the gap and above the vibrations, and the polarisability is by Clausius and Mossotti's relation. A single permittivity is a mean over directions, and the single index and the reflectance follow from the mean electronic permittivity. The principal indices are listed lowest first, and the birefringence is their spread.", "Tensors have x along a and y in the plane of a and b, and a Born tensor is that of the atom at its site's listed position, with a row for each direction of the field.", "The structure's stability wasn't tested in HSE06.", "The remaining notes are on the crystal's structure and ground state.", "In our tests on compounds of Rh, Ir, Pd, Pt or Au with oxygen or a halogen, the gap in r²SCAN+rVV10 was typically 30 to 50% narrower than HSE06's, which may itself be too wide."], "caution": "Some of these results are doubtful; see the notes after them.", "structure": {"cell": {"a": 3.05, "c": 4.14}, "sites": [["Pd", "1a", 0, 0, 0], ["O", "2d", "1/3", "2/3", 0.2338]], "relaxed_in": "r²SCAN+rVV10", "starting_structure": "a calculated one from the Alexandria database"}, "values": {"electronic_permittivity": 8.86, "refractive_index": 2.98, "principal_refractive_indices": [1.949, 3.375, 3.375], "birefringence": 1.426, "reflectance_below_the_gap": 0.247, "electronic_polarisability_Å3_per_formula_unit": 5.76, "electronic_permittivity_tensor": [[11.4, 0, 0], [0, 11.4, 0], [0, 0, 3.8]], "born_charges_e": [{"site": "Pd", "mean": 4.02, "tensor": [[5.54, 0, 0], [0, 5.54, 0], [0, 0, 0.97]]}, {"site": "O", "mean": -2.01, "tensor": [[-2.77, 0, 0], [0, -2.77, 0], [0, 0, -0.48]]}]}, "ground_state": {"method": "r²SCAN+rVV10", "program": "dft", "energy_above_hull_meV_per_atom": 32, "magnetic_order": "none"}, "notes_on_the_results": {"notes": ["Where the gap without exact exchange is narrow or closed, as it is here, HSE06's electronic permittivity can be far off.", "The remaining notes are on the crystal's structure and ground state.", "The crystal lies 32 meV per atom above another structure of this formula, one built by analogy with a form of PtO₂, in space group Pnnm."]}, "run_times": {"this_property": ["HSE06 single point (3 atoms, 144 k-points): 5 s on 16 vCPUs (Intel Xeon).", "HSE06 DFPT permittivity and Born charges with their ground state (3 atoms, 144 k-points, further k-points of its own for the field's response): 13 s on 16 vCPUs (Intel Xeon).", "Together these used 4.8 vCPU-minutes."]}}